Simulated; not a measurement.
{"defect": "a dangling bond on Si, backed by three Si", "passivant": "OH", "place": "0.6 Å into the Si from interface 1, the upper (001) face of Si under HfO₂", "stack": "HfO₂ on Si(001)", "series": ["one dangling bond's passivants (at H111, a dangling bond on Si, backed by three Si) in a stack of HfO₂ on Si(001), by the passivant", "OH on the dangling bonds in a stack of HfO₂ on Si(001)"], "model": "The clean cell has 237 atoms and is 10.9 × 10.9 Å in the plane. It repeats 17 Å of Si and 14 Å of amorphous HfO₂, with no vacuum. The cell is a periodic stack of 17 Å of Si(001), at its own r²SCAN lattice in the plane, and 14 Å of amorphous HfO₂, of about 10.0 g/cm³. The channel's two faces have 24 Si–O and 4 Si–H bonds, and 2 Si–Si between their own atoms. The film has just enough oxygen to close every shell. The learned potentials NEP89 and PET-MAD melted the film and cooled it over about 160 ps, with restraints that kept the faces' chosen bonds, the layers and a small dipole, and kept it from crystallising. It was chosen from several such quenches for a clean gap and a weak field in the channel, in r²SCAN. r²SCAN made and undid 24 defects in it, to let it settle, and relaxed its atoms and its period. A real interface has many local structures, and this is only one model.", "method": "Plane-wave PAW DFT in our DFT code, with waves that fade out about a cutoff of 510 eV and end at 561, the one k-point (¼, ¼, ¼) and 0.01 eV of Gaussian smearing. The meta-GGA r²SCAN and the screened hybrid HSE06 each relaxed all the atoms, at a fixed lattice. The learned potential PET-MAD, which knows no charge, relaxed 12 starts of the bare defect and 50 with the passivant, and proposed their forms. Rough neutral single points, and then the relaxed states' orbitals, suggested which charges could be stable with the Fermi level between about -1.6 and 2.7 eV on HSE06's scale below. No charge past ±4 was tried, nor past ±2 in a cell that differs from the clean one only by an O atom or an added H. r²SCAN relaxed the likeliest forms, and any that were built by rule, with the charge +1, 0 or −1 when bare and 0 with the passivant. In each charge that the passivated one held, it also relaxed any new form among the lowest two that another learned potential found from those forms and 32 or more distortions. For the passivated defect that search had two rounds, whose starts and forms are counted together, repeats included. The second had more and other distortions, and handed up to twice as many forms to r²SCAN. HSE06 relaxed the lowest of them, and further starts. Each charge's lowest state was then solved again with a free spin and a search for lower electronic states. A charge counts only if it stays at the defect, and its periodic images are removed by this study's own solution of Komsa and Pasquarello's model for layered dielectrics. The single points are only of the charges that HSE06 holds. So small a cell can't show a shallow level. A layer's band edges are calculated apart, in the same functional on a k-mesh, and lined up by the potential at its inner atoms. They are the bulk material's, and lack a thin layer's confinement, though a monolayer's are those of the lone sheet. A crystal's have r²SCAN's shift from spin–orbit coupling, which nothing else has, and a glass's lie in the tails of its bands. No energy has vibrations or temperature.", "known_errors": "Against 10 measured activation energies of H₂'s reaction with dangling bonds and of the H's loss, with zero-point terms, HSE06 was 0.35 eV off on average (16% of their size). That missed our marks, but beat predicting no change between like cases. The others' mean misses were: HISS 0.36 eV (17%), r²SCAN 0.39 eV (18%). At the Si and Ge of a channel, its barriers counted from H₂ in the gas were on average 0.33 eV too low (21%), and its energies to free an H atom 0.48 eV too high (18%). Some of the measured barriers count from H₂ dissolved in the oxide, which could move that first error by 0.1 eV (6%) either way. Those are all in Si, SiGe, SiC or SiO₂, and no other material's, passivant's or step's energy was checked. r²SCAN's anharmonic X–H stretches were on average 2.6% from 12 measured ones, some of them on free surfaces. That failed our check, as it did no better between like cases than predicting no change. Against 10 measured levels of dangling bonds at Si and SiC under SiO₂, HSE06 was 0.58 eV off on average (28% of the gap). That failed our check, as it did no better between like cases than predicting no change. On Si its +1/0 levels were on average 0.31 eV too low (28%), and its 0/−1 levels 0.13 eV too high (12%). On SiC those of a C adatom over a second-layer C, which may not be the measured centre, were 2.01 eV too high (62%). Against 46 measured levels of main-group defects in bulk crystals, placed in the middle of such stacks' channels, HSE06 gave a value for 43, and was 0.13 eV off on average (7% of the gap). That missed our marks, but beat predicting no change between like cases. Against 24 measured levels of transition metals placed likewise, HSE06 was 0.18 eV off on average (13% of the gap). That passed our check. Against 9 measured levels in insulators, which are less surely assigned, HSE06 gave a value for 7, and was 0.54 eV off on average (8% of the insulator's calculated gap), mostly too low. That missed our marks, but beat predicting no change between like cases. Against 36 measured valence offsets at insulators, HSE06 was 0.73 eV off on average (36% of their size), mostly too low. That missed our marks, but beat predicting no change between like cases. HSE06's isotropic hyperfine couplings were a median of 22% from 9 measured ones. That missed our marks, but beat predicting no change between like cases. This stack's HSE06 barrier for holes from Si into amorphous HfO₂, as a mean over its interfaces, is 0.20 eV (8%) under the median of 6 laboratories' measurements, which span 0.6 eV. This stack's HSE06 barrier for electrons from the valence edge of Si into amorphous HfO₂, as a mean over its interfaces, is 0.07 eV (2%) under one laboratory's measurement. A 4×4 k-mesh moved r²SCAN's formation energies of seven defects by up to 0.03 eV (about 1%) in a stack on Si that is 12 Å wide, and a Si vacancy's by 0.18 eV (about 5%) in one of 11 Å. The search for forms had one round unless the method says two, and it can miss a lower one, above all in a glass. After one round, a harder search put some charge over 0.1 eV lower in r²SCAN in 18 of 70 random defects, by 0.55 eV on average (19% of those formation energies) and up to 1.3. After two, a third round did so in 8 of 50 others, by 0.47 eV on average (23% of those formation energies) and up to 1.0. A state with fewer than two unpaired electrons had our DFT code's light search for lower electronic states, and its standard one lowered none of 180 such states. In 139 defects, VASP's r²SCAN levels on the same structures differed by 0.02 eV on average (0.8% of the first layer's HSE06 gap). In 73 cases drawn at random, a wider search from another seed found a passivated form over 0.1 eV lower in r²SCAN for 21, by up to 3.44 eV (74% of its binding energy). In 69 cases, VASP's r²SCAN binding energy on the same structures differed by 0.03 eV on average (0.5%).", "notes": ["The stack was built round an H atom at this site, so a larger passivant may have less room than one that was there as the insulator grew.", "In each charge the search preferred forms in which the passivant stays as a cap on that atom. One with other bonds can be lower.", "Bare: In r²SCAN charge +1 lies 0.39 eV lower, by its relaxation alone, once the defect has moved to a site nearby, which isn't counted here.", "With the passivant: No other charge was run, as no form had an orbital at the defect that could take one in that range. This cell can't show a shallow level.", "With the passivant: The defect may have further levels in its own layer's wider gap, since a charge whose orbital lies in the bands of Si can't be kept on it here.", "With the passivant: In charge 0 it lies 0.5 Å into the amorphous HfO₂ from interface 1, the upper (001) face of Si under HfO₂."], "conventions": "Edges, levels and orbitals count from each functional's own valence edge of Si, where that layer comes nearest to the bare defect. A built-in field makes that edge vary with depth, which moves any energy that changes the charge. A binding energy is what it takes to remove the passivant, and a reaction energy is negative where passivation gives energy off. An energy at an edge or at mid-gap has the Fermi level there in Si, and each defect in its lowest held charge. Atoms keep their numbers in the clean stack, added ones follow those, and z runs across the layers. Each near atom is at its periodic image nearest the defect, so a bond may cross the cell's edge. An IAO charge is an atom's charge in our DFT code's intrinsic atomic orbitals.", "band_edges_eV": {"HSE06": {"Si": {"valence": 0.0, "conduction": 1.13}, "amorphous HfO₂": {"valence": -2.18, "conduction": 3.38}}, "HISS": {"Si": {"valence": 0.0, "conduction": 1.41}, "amorphous HfO₂": {"valence": -2.5, "conduction": 3.86}}, "TASK": {"Si": {"valence": 0.0, "conduction": 1.0}, "amorphous HfO₂": {"valence": -1.91, "conduction": 3.41}}, "r²SCAN": {"Si": {"valence": 0.0, "conduction": 0.76}, "amorphous HfO₂": {"valence": -1.67, "conduction": 2.78}}, "G₀W₀ from HSE06, in the bulk crystal, on HSE06's scale, with no like correction to the defect's levels": {"known_error": "G₀W₀'s edges aren't shown to be better than the hybrids'. It has no vertex terms or vibrations, its gap of Si is 1.41 eV, or 26% over the 1.12 measured at room temperature, and a start from r²SCAN made seven crystals' gaps 6 to 15% narrower.", "Si": {"valence": -0.55, "conduction": 0.86}}}, "binding_energy_eV": {"against a free OH radical": {"with both in charge 0": {"HSE06": 4.27, "HISS": 4.37, "r²SCAN": 4.35}, "at the valence edge": {"HSE06": 4.22, "HISS": 4.2, "r²SCAN": 4.35}, "at mid-gap": {"HSE06": 4.27, "HISS": 4.37, "r²SCAN": 4.35}, "at the conduction edge": {"HSE06": 4.0, "HISS": 4.15, "r²SCAN": 4.22}}}, "reaction_energy_at_mid-gap_eV": {"exchanging atoms with O₂ molecules and H₂ molecules": {"HSE06": -3.88, "HISS": -4.14, "r²SCAN": -3.9}, "from H₂O, giving off 1/2 H₂": {"HSE06": -1.27, "HISS": -1.38, "r²SCAN": -1.42}}, "effect on the gap of Si": {"bare, it has a deep level in the gap; with the passivant, it is neutral across the gap": ["HSE06", "HISS", "r²SCAN"]}, "lowest_held_charges_as_the_Fermi_level_rises_through_that_gap": {"bare": {"HSE06": ["+1", "0", "−1"], "HISS": ["+1", "0", "−1"], "TASK": ["0", "−1"], "r²SCAN": ["0", "−1"]}, "passivated": {"HSE06": ["0"], "HISS": ["0"], "r²SCAN": ["0"]}}, "charge_transition_levels_eV": {"bare": {"+1/0": {"HSE06": 0.05, "HISS": 0.17, "TASK": -0.21, "r²SCAN": -0.2}, "0/−1": {"HSE06": 0.85, "HISS": 1.19, "TASK": 0.73, "r²SCAN": 0.62}}, "passivated": "No deep level was found."}, "agreement_of_the_functionals": {"spread_of_the_binding_energy_at_mid-gap": "0.10 eV, or 2% of HSE06's binding energy", "all_give_the_reaction_with_the_elements_one_sign": true, "all_give_one_effect_on_the_gap": true}, "bare_at_mid-gap_in_HSE06": [{"charge": "0", "net_spin_moment_mu_B": 1, "atoms": [{"atom": "Si100", "bonds_angstrom": {"Si91": 2.335, "Si92": 2.346, "Si99": 2.398}, "bond_angles_degrees": [109.0, 109.1, 112.7], "iao_charge": -0.06, "iao_charge_in_the_clean_stack": 0.05}], "largest_move_of_a_host_atom_angstrom": {"within 5 Å": 0.07, "beyond": 0.04}, "hirshfeld_spins": {"Si100": 0.55}, "hyperfine_couplings_MHz": [{"atom": "Si100", "isotope": "Si-29", "isotropic": -261.6, "principal_values": [-398.8, -193.5, -192.5]}, {"atom": "Si83", "isotope": "Si-29", "isotropic": -50.0, "principal_values": [-55.9, -47.8, -46.2]}, {"atom": "Si84", "isotope": "Si-29", "isotropic": -47.3, "principal_values": [-51.9, -46.0, -44.1]}, {"atom": "Si99", "isotope": "Si-29", "isotropic": -8.1, "principal_values": [-16.4, -4.9, -3.0]}], "localised_orbitals": [{"eV": -0.22, "spin": "up", "filling": 1.0, "share_on_the_near_atoms": 0.42, "largest_shares": {"Si100": 0.2, "Si83": 0.03}}, {"eV": 1.2, "spin": "down", "filling": 0.0, "share_on_the_near_atoms": 0.69, "largest_shares": {"Si100": 0.35, "Si99": 0.05}}], "included_correction_for_periodic_images_eV": 0.0}], "passivated_in_HSE06": [{"charge": "0", "net_spin_moment_mu_B": 0, "atoms": [{"atom": "O238", "bonds_angstrom": {"H239": 0.99, "Si100": 1.64}, "bond_angles_degrees": [114.9], "iao_charge": -0.85}, {"atom": "H239", "bonds_angstrom": {"O238": 0.99}, "iao_charge": 0.36}, {"atom": "Si100", "bonds_angstrom": {"O238": 1.64, "Si91": 2.331, "Si92": 2.369, "Si99": 2.418}, "bond_angles_degrees": [102.5, 107.0, 108.7, 109.8, 113.8, 114.8], "iao_charge": 0.54, "iao_charge_in_the_clean_stack": 0.05}], "new_bonds_angstrom": {"Si100–O238": 1.64, "O238–H239": 0.99}, "largest_move_of_a_host_atom_angstrom": {"within 5 Å": 0.13, "beyond": 0.08}, "included_correction_for_periodic_images_eV": 0.0, "near_atoms_angstrom": {"O238": [-0.15, 0.37, 0.31], "H239": [0.51, -0.09, 0.88], "Si100": [-0.36, -0.28, -1.19], "O192": [1.63, -0.08, 1.9], "Si92": [1.6, -1.21, -2.14], "Si99": [-1.99, -2.06, -1.04], "Si91": [-1.24, 1.51, -2.4], "Hf224": [1.35, 2.1, 1.97], "O164": [-0.65, 2.47, 1.91], "O112": [2.69, 1.97, 0.24], "O110": [-2.33, -2.47, 0.48], "Hf182": [1.02, -1.32, 3.48], "Hf154": [3.68, 0.09, 1.32], "O210": [-0.79, -0.26, 3.88], "O114": [3.41, -2.16, 0.78], "O157": [-3.09, 0.85, 2.61], "Si84": [0.31, -2.52, -3.66], "O150": [0.66, 2.14, 3.93], "Si89": [-1.02, -3.84, -2.23], "Si96": [-3.75, -1.16, -2.34], "Si83": [-2.56, 0.21, -3.82]}}], "hydrogen's_vibrations_in_r²SCAN": {"charge": "0", "stretches_with_only_that_bond's_atoms_moving_per_cm": [{"bond": "O238–H239", "length_angstrom": 0.998, "with_H": {"harmonic": 2970, "anharmonic_fundamental": 2546}, "with_D": {"harmonic": 2162, "anharmonic_fundamental": 1941}}]}, "higher_forms_with_the_passivant": {"charge 0": {"HSE06": [{"eV_higher": 0.07, "net_spin_moment_mu_B": 0, "new_bonds_angstrom": {"Si100–O238": 1.68, "Hf224–O238": 2.51, "O238–H239": 0.97}}], "r²SCAN": [{"eV_higher": 0.03, "net_spin_moment_mu_B": 0, "new_bonds_angstrom": {"Si100–O238": 1.68, "Hf224–O238": 2.45, "O238–H239": 0.98}}, {"eV_higher": 0.07, "net_spin_moment_mu_B": 0, "new_bonds_angstrom": {"Si100–O238": 1.64, "O238–H239": 0.98}}]}}, "binding_energy_in_a_second_code_eV": {"about": "r²SCAN single points on the same structures, against a free OH radical, with both cells in charge 0 and no correction for their images.", "VASP 6.6.1": 4.35, "our DFT code": 4.35}, "run_times": ["r²SCAN relaxation in our DFT code, 18 runs (236 to 238 atoms): 114 to 675 s each on 16 vCPUs (AMD EPYC, AMD EPYC 9755, Intel Xeon, Intel Xeon 6975P-C, Intel Xeon Platinum 8488C).", "search of the defect's forms with the learned potential PET-MAD, 3 runs (236 to 238 atoms): 147 to 397 s each on 16 vCPUs (AMD EPYC, Intel Xeon).", "r²SCAN single point with a search for lower states in our DFT code, 5 runs (236 to 238 atoms): 243 to 712 s each on 16 vCPUs (AMD EPYC, Intel Xeon 6975P-C).", "r²SCAN rough single points on the proposed forms in our DFT code, 5 runs (236 to 238 atoms): 50 to 223 s each on 16 vCPUs (AMD EPYC, Intel Xeon, Intel Xeon 6975P-C).", "HSE06 relaxation in our DFT code, 3 runs (237 to 238 atoms): 712 to 1,244 s each on 16 vCPUs (AMD EPYC, Intel Xeon 6975P-C).", "HSE06 single point with a search for lower states in our DFT code, 2 runs (237 to 238 atoms): 1,194 to 1,757 s each on 32 vCPUs (AMD EPYC, Intel Xeon).", "HSE06 relaxation in our DFT code, 3 runs (236 atoms): 21 to 43 s each on one H200.", "HSE06 single point with a search for lower states in our DFT code, 3 runs (236 atoms): 56 to 67 s each on one H200.", "HISS single point with a search for lower states in our DFT code, 3 runs (236 atoms): 71 to 94 s each on one H200.", "HISS single point with a search for lower states in our DFT code, 2 runs (237 to 238 atoms): 1,365 to 2,121 s each on 32 vCPUs (AMD EPYC, Intel Xeon).", "TASK single point with a search for lower states in our DFT code, 4 runs (236 to 237 atoms): 240 to 471 s each on 16 vCPUs (AMD EPYC).", "relaxations with a learned potential, and not DFT, 2 runs (238 atoms): 7 to 12 s each on one shared H100.", "r²SCAN displacements of hydrogen in our DFT code (238 atoms): 662 s on 16 vCPUs (Intel Xeon)."]}